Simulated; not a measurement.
{"formula": "CsVBr3", "space_group": "P6_3/mmc", "property": "orbital make-up of the electronic states", "method": {"name": "r²SCAN+U+rVV10 (U = 1 eV on V), with Löwdin's projections of the states", "program": "our DFT code", "known_error": "In our tests on eleven compounds of Cr to Ni, VASP's U, which acts on other orbitals than our DFT code's, gave the d states 1 to 9 points more of the valence edge, in one made the lowest empty state another band's, and moved the d states' centre up by up to 0.4 eV and the anion's p down by up to 0.6 in the five where those were compared, while another choice of orbitals often changes a share by 10 to 60% of itself."}, "notes": ["Our DFT code projects the states on free atoms' orbitals, made orthogonal by Löwdin's method, and our own script averages over energy, so counts and shares are approximate.", "A shell's centre is the mean energy of the middle 80% of its filled states, over all its element's atoms, and its marks are the means around their 10% and 90% points. Its count includes its share of the bonds, so a formally empty shell has one too.", "Energies are from the valence-band top, and states are counted down to −17 eV. A shell may have gaps between its marks, so its centre is a mean and needn't be a level. Weight in a distant band can pull a mark far out, and the centre too.", "The U lowers the filled states of the shell that it acts on and raises the empty ones, so these figures depend on its size.", "The shares of the highest filled and the lowest empty state are means over any states that are degenerate with them. Those within 0.3 eV can differ, since a flatter band nearby can outweigh that state.", "The rest of the states lies in shells that aren't named, such as most elements' outer s, or in no orbital, as between the atoms. Most metals' empty p shells aren't projected on, so their neighbours' counts and shares take in part of that weight.", "The empty d shell of Cs isn't projected on, so the other atoms' shares take in part of that weight.", "These states are calculated without spin–orbit coupling, which would split Br 4p and Cs 5p.", "The remaining notes are on the crystal's structure and ground state.", "In our tests on five chlorides and bromides, the gap in r²SCAN with a U was up to 1.5 eV too narrow.", "r²SCAN+U+rVV10 can choose the wrong magnetic order, or give one to a crystal that really has none."], "structure": {"cell": {"a": 7.534, "c": 6.305}, "sites": [["Cs", "2c", "1/3", "2/3", 0.25], ["V", "2a", 0, 0, 0], ["Br", "6h", 0.8374, 0.6748, 0.25]], "relaxed_in": "r²SCAN+U+rVV10 (U = 1 eV on V)", "starting_structure": "a measured one from the Crystallography Open Database"}, "values": {"filled_shells": {"Cs 5p": {"electrons_per_atom": 6.0, "centre_eV": -7.96, "lower_mark_eV": -8.0, "upper_mark_eV": -7.9}, "V 3d": {"electrons_per_atom": 3.7, "centre_eV": -0.88, "lower_mark_eV": -3.6, "upper_mark_eV": -0.1}, "Br 4p": {"electrons_per_atom": 5.6, "centre_eV": -2.86, "lower_mark_eV": -4.2, "upper_mark_eV": -1.8}}, "shares_within_0.3_eV_of_the_valence_band_top_percent": {"V 3d": 84, "Br 4p": 15, "the rest": 1}, "shares_within_0.3_eV_of_the_conduction_band_bottom_percent": {"V 3d": 79, "Br 4p": 13, "the rest": 7}, "shares_of_the_highest_filled_state_percent": {"V 3d": 83, "Br 4p": 17}, "shares_of_the_lowest_empty_state_percent": {"V 3d": 79, "Br 4p": 11, "the rest": 11}}, "ground_state": {"method": "r²SCAN+U+rVV10", "program": "our DFT code", "energy_above_hull_meV_per_atom": 0, "magnetic_order": "antiferromagnetic"}, "notes_on_the_results": {"notes": ["The highest energy at which Cs 5p holds most of the states is −7.86 eV, and the next band begins 2.75 eV above that."]}, "run_times": {"this_property": ["Our DFT code, r²SCAN+U+rVV10 single point with density of states (20 atoms, 48 k-points, 360-point k-mesh for the density of states, spin-polarised): 57 s on 16 vCPUs (AMD EPYC)."]}}